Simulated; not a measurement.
{"material": "amorphous SiO₂/largely crystalline HfO₂ with an oxide layer of 50% Pm and 50% Sm, at 10.9×10¹⁴ cations/cm²", "family": "thinner and thicker dipole layers between amorphous silica and largely crystalline hafnia", "design": {"dopant": "Pm", "codopant": "Sm", "share": 50, "cations": 12}, "added_cations_1e14_per_cm2": {"Pm": 5.44, "Sm": 5.44}, "method": "Learned potentials made this structure. NEP89 quenched the two films, and PET-MAD relaxed them, and then, with every mass set to 25 u, melted the middle of the stack at 5000 K, held it at 3200 K for 4.5 ps, cooled it to 1400 K in 9 ps and then to 100 K, and relaxed it. r²SCAN in our DFT code at 500 eV (PAW, Γ point, dipole correction) then relaxed it for up to 12 steps, towards 0.12 eV/Å. Atoms tagged 0 stayed where the potentials put them, and those tagged 2 moved as one body. The undoped stacks' and crystalline oxides' values were calculated beforehand in our DFT code, with the same PAW files. A threshold shift is the vacuum step of a blank, which is the same stack with a layer of HfO₂, less this stack's. The learned potential is poor for open 4f shells, so it melted La in place of Pm, and only the DFT relaxation tells the two apart. There Pm is trivalent, with its 4f electrons held in the core, so their levels are left out of the gap. The learned potential is poor for open 4f shells, so it melted Y in place of Sm, and only the DFT relaxation tells the two apart. There Sm is trivalent, with its 4f electrons held in the core, so their levels are left out of the gap. The blank's layer has as many cations as this one. What HSE06 adds to the blank is taken from a blank with eight. No cell was tested for whether bonds still join the silica to the hafnia.", "check_against_measurements": "At this dose the method failed its check. With La, Al and Y, mean shifts from the blank were 0.37 V off, where predicting no shift gives 0.29, though the three came out in the measured order. From the stack with no layer, which wasn't the check's zero, they were 0.20 V off. The measured values were interpolated or scaled from other doses, and the other elements and quantities are unchecked at this one. No measured shift was compared for Pm. No measured shift was compared for Sm.", "limits": "There is no silicon channel, gate metal or fixed charge, and the layer was put at the interface by hand. The potentials have no explicit long-range electrostatics. PET-MAD's energies favour large dipoles more than r²SCAN's do, so it probably exaggerates differences between layers. The slab's free faces can set its gap. The melt's height is fixed by an assumed volume for each oxide, which the added thickness mostly repeats.", "note": "This is one small glass. Its step scatters from glass to glass by 0.6 to 1.2 V, depending on the layer, so only the mean of many is a prediction. A state's shares are as our DFT code divides it among the atoms, and another division would give other shares.", "caution": "Some of these results are doubtful; see the notes after them.", "zero_of_the_shifts": "The blank only adds HfO₂ to HfO₂, which should shift nothing, yet its vacuum step lies 0.41 ± 0.05 V from that of the stack with no layer, for an unknown cause. So the zero of these shifts is unsure by about that much, and those from the blank were mostly more negative than the measured ones.", "threshold_shift_of_all_cells_V": {"mean": -0.766, "standard_error": 0.071, "cells": 128, "mean_from_the_stack_with_no_layer": -0.356}, "r2SCAN": {"vacuum_step_hafnia_less_silica_eV": -0.95, "slab_gap_eV": 3.716, "highest_filled_state_shares": {"O": 0.96, "Si": 0.0, "Hf": 0.02, "Pm": 0.01, "Sm": 0.01}, "lowest_empty_state_shares": {"O": 0.43, "Si": 0.0, "Hf": 0.56, "Pm": 0.01, "Sm": 0.01}, "threshold_shift_V": -1.179, "largest_force_left_eV_per_angstrom": 0.048, "dopants": {"Pm": {"effective_coordination_number": 5.34, "oxygen_bond_angstrom": 2.384, "share_of_its_oxygens_on_Si": 0.43, "share_of_its_oxygens_on_Hf": 0.47}, "Sm": {"effective_coordination_number": 6.03, "oxygen_bond_angstrom": 2.338, "share_of_its_oxygens_on_Si": 0.41, "share_of_its_oxygens_on_Hf": 0.41}}, "Si_O_Si_bridges": 41, "oxygens_on_one_Si": 14, "O_O_bonds": 0}, "structure_from_the_learned_potentials": {"cell_angstrom": [10.5, 10.5, 31.0], "elements": "O Si O O O O O O O O O O O Si Si Si O O Si Si O O O O Si Si O Si Si O Si O Si O O O O Si O Si Si O O O Si O O O O O Si O O O O O O O Si O Si O Si O O Si Si Si Si O O O O Hf O O O Hf O O O Hf O O Hf O O Hf Hf O O Hf O O O O Hf O O O O Hf Hf O Hf O Hf Hf O Hf O O O Hf O O Hf O O Hf O O O Hf Hf O Hf O O O O Hf Hf O O Hf O O O O O Hf O O O Pm O O Sm O O O Pm Sm O Pm O O O Sm O Pm O O O Sm O Pm O Sm Sm O Pm O", "tags": "100110001110111100110010000011100110110001111101011010011110000111001100121121222111221122211111122121222221211212221121221121112212211221112221111111111111111111111111111111", "positions_angstrom": [[9.254, 10.395, 12.147], [8.002, 7.991, 6.163], [7.133, 3.147, 7.534], [8.065, 6.404, 9.485], [6.015, 5.672, 10.666], [8.863, 3.274, 5.626], [6.727, 7.056, 5.776], [1.797, 2.548, 8.613], [7.083, 9.046, 12.258], [8.164, 3.15, 11.962], [3.536, 5.194, 10.922], [3.029, 1.208, 6.699], [1.36, 10.165, 12.382], [5.802, 10.119, 12.207], [9.785, 3.39, 11.977], [10.006, 8.54, 16.709], [7.755, 9.486, 5.501], [6.931, 1.698, 5.277], [4.96, 4.928, 11.622], [1.692, 6.731, 15.761], [6.109, 5.636, 7.909], [7.339, 0.576, 7.638], [1.39, 6.62, 10.856], [2.779, 5.827, 8.515], [5.842, 5.8, 6.322], [6.678, 1.872, 8.404], [9.803, 2.257, 8.082], [6.895, 0.259, 6.079], [4.613, 8.863, 9.569], [7.132, 5.299, 14.544], [5.513, 5.315, 14.651], [10.271, 7.116, 8.294], [10.006, 3.238, 6.763], [5.127, 3.904, 15.407], [4.87, 5.485, 13.143], [5.298, 10.439, 6.081], [5.48, 3.376, 11.706], [6.809, 2.453, 11.463], [10.113, 4.796, 7.209], [2.876, 5.554, 6.915], [8.895, 7.682, 8.953], [7.052, 2.053, 9.929], [10.385, 3.479, 10.445], [3.463, 7.85, 10.125], [8.662, 8.923, 11.752], [0.057, 2.061, 12.639], [8.03, 8.326, 7.748], [4.947, 6.421, 15.69], [1.516, 6.285, 6.33], [6.547, 1.092, 12.286], [0.205, 0.608, 11.848], [4.183, 9.732, 8.247], [4.862, 10.183, 13.506], [0.881, 2.665, 6.114], [4.234, 6.1, 6.191], [8.964, 8.755, 10.157], [0.845, 6.405, 14.413], [5.856, 7.887, 9.234], [2.731, 6.348, 10.052], [3.01, 3.944, 6.722], [10.464, 6.344, 6.87], [6.355, 4.455, 5.507], [4.367, 0.51, 7.284], [10.028, 4.517, 13.071], [0.342, 0.962, 10.247], [6.465, 6.384, 9.297], [2.219, 2.569, 7.033], [7.271, 3.165, 5.921], [0.341, 2.323, 9.36], [5.038, 9.869, 10.787], [9.401, 7.14, 5.864], [5.075, 1.674, 8.187], [0.548, 9.827, 21.95], [9.208, 10.049, 25.295], [3.9, 9.775, 21.762], [2.149, 9.684, 19.846], [5.708, 8.586, 23.902], [9.184, 5.836, 21.58], [2.208, 0.809, 23.715], [2.209, 3.334, 23.903], [7.459, 0.843, 25.671], [0.556, 8.429, 20.466], [5.646, 7.256, 20.11], [4.086, 7.788, 18.044], [7.457, 7.467, 24.191], [3.956, 6.094, 25.662], [5.433, 4.589, 19.794], [3.968, 3.157, 20.388], [2.208, 10.051, 25.296], [3.959, 8.902, 25.722], [9.206, 0.803, 23.712], [5.55, 0.46, 21.514], [7.454, 10.378, 21.638], [7.425, 2.434, 18.087], [4.084, 2.664, 18.304], [7.515, 7.132, 22.06], [7.362, 3.71, 19.642], [3.958, 0.843, 25.666], [2.208, 8.584, 23.904], [9.504, 7.108, 20.004], [5.709, 6.06, 23.71], [2.236, 5.737, 21.592], [3.958, 2.218, 24.196], [9.208, 3.329, 23.906], [5.708, 4.803, 25.292], [7.455, 3.653, 25.721], [3.957, 7.47, 24.193], [0.494, 3.178, 20.291], [7.457, 8.901, 25.718], [3.904, 8.341, 20.139], [3.948, 1.854, 22.05], [0.459, 3.65, 25.721], [6.27, 1.519, 15.789], [5.709, 10.052, 25.295], [9.21, 8.58, 23.903], [0.455, 6.091, 25.671], [9.365, 0.508, 21.556], [3.92, 7.166, 21.994], [9.212, 6.053, 23.71], [2.242, 0.466, 21.62], [2.202, 6.058, 23.712], [3.959, 3.653, 25.721], [0.443, 4.664, 21.775], [4.444, 8.445, 16.226], [0.458, 7.464, 24.196], [0.67, 7.352, 16.923], [5.717, 5.89, 21.564], [4.087, 10.473, 16.639], [0.459, 8.9, 25.723], [7.458, 6.094, 25.663], [3.986, 4.628, 21.862], [2.208, 4.802, 25.294], [7.457, 2.216, 24.197], [0.471, 7.192, 22.096], [0.449, 2.54, 18.283], [0.458, 2.215, 24.195], [5.708, 3.336, 23.901], [7.529, 10.259, 17.787], [7.44, 4.631, 21.53], [0.486, 1.908, 22.01], [5.711, 0.81, 23.714], [9.208, 4.801, 25.295], [0.456, 0.841, 25.667], [9.373, 4.512, 19.789], [9.598, 9.868, 19.871], [2.193, 0.974, 17.814], [0.074, 9.989, 17.157], [5.907, 2.078, 20.341], [9.221, 1.102, 18.104], [2.157, 7.129, 20.084], [2.236, 5.358, 16.413], [5.314, 9.959, 19.683], [7.729, 10.281, 15.148], [7.511, 3.515, 16.128], [9.135, 1.965, 15.856], [7.5, 8.604, 19.466], [2.248, 1.83, 20.14], [2.686, 7.93, 15.241], [9.463, 4.864, 15.999], [9.478, 5.798, 17.986], [9.446, 7.751, 12.526], [0.499, 3.262, 15.202], [8.83, 7.86, 17.608], [2.356, 2.003, 15.66], [7.423, 4.981, 18.008], [5.747, 1.002, 18.02], [9.034, 2.039, 20.295], [4.225, 5.081, 17.587], [6.272, 8.817, 15.715], [4.339, 1.437, 14.906], [9.113, 6.282, 14.214], [9.464, 8.483, 15.184], [1.472, 7.919, 12.68], [2.262, 4.367, 19.963]]}, "structure_after_r2SCAN": {"cell_angstrom": [10.5, 10.5, 31.0], "elements": "O Si O O O O O O O O O O O Si Si Si O O Si Si O O O O Si Si O Si Si O Si O Si O O O O Si O Si Si O O O Si O O O O O Si O O O O O O O Si O Si O Si O O Si Si Si Si O O O O Hf O O O Hf O O O Hf O O Hf O O Hf Hf O O Hf O O O O Hf O O O O Hf Hf O Hf O Hf Hf O Hf O O O Hf O O Hf O O Hf O O O Hf Hf O Hf O O O O Hf Hf O O Hf O O O O O Hf O O O Pm O O Sm O O O Pm Sm O Pm O O O Sm O Pm O O O Sm O Pm O Sm Sm O Pm O", "tags": "100110001110111100110010000011100110110001111101011010011110000111001100121121222111221122211111122121222221211212221121221121112212211221112221111111111111111111111111111111", "positions_angstrom": [[9.353, 10.424, 12.143], [8.002, 7.991, 6.163], [7.133, 3.147, 7.534], [8.07, 6.439, 9.536], [6.043, 5.566, 10.595], [8.863, 3.274, 5.626], [6.727, 7.056, 5.776], [1.797, 2.548, 8.613], [7.225, 9.012, 12.064], [8.194, 2.931, 12.017], [3.547, 5.136, 10.892], [3.029, 1.208, 6.699], [1.517, 10.227, 12.258], [5.863, 9.925, 12.138], [9.787, 3.348, 11.898], [10.826, 8.518, 16.281], [7.755, 9.486, 5.501], [6.931, 1.698, 5.277], [4.982, 4.858, 11.556], [2.261, 6.549, 15.262], [6.109, 5.636, 7.909], [7.339, 0.576, 7.638], [1.405, 6.624, 10.852], [2.779, 5.827, 8.515], [5.842, 5.8, 6.322], [6.678, 1.872, 8.404], [9.803, 2.257, 8.082], [6.895, 0.259, 6.079], [4.613, 8.83, 9.538], [7.424, 5.215, 14.172], [5.839, 5.215, 14.442], [10.271, 7.116, 8.294], [10.006, 3.238, 6.763], [5.516, 3.784, 15.177], [4.987, 5.435, 13.058], [5.298, 10.439, 6.081], [5.488, 3.294, 11.68], [6.8, 2.343, 11.469], [10.113, 4.796, 7.209], [2.876, 5.554, 6.915], [8.895, 7.682, 8.953], [7.069, 1.975, 9.934], [10.315, 3.462, 10.359], [3.486, 7.82, 10.128], [8.805, 8.957, 11.626], [0.207, 2.088, 12.527], [8.03, 8.326, 7.748], [5.38, 6.287, 15.551], [1.516, 6.285, 6.33], [6.376, 1.008, 12.302], [0.319, 0.616, 11.78], [4.183, 9.732, 8.247], [4.946, 9.735, 13.428], [0.881, 2.665, 6.114], [4.234, 6.1, 6.191], [9.048, 8.862, 10.034], [1.227, 6.267, 14.054], [5.858, 7.861, 9.207], [2.73, 6.322, 10.06], [3.01, 3.944, 6.722], [10.464, 6.344, 6.87], [6.355, 4.455, 5.507], [4.367, 0.51, 7.284], [10.083, 4.514, 12.898], [0.352, 0.934, 10.177], [6.477, 6.373, 9.29], [2.219, 2.569, 7.033], [7.271, 3.165, 5.921], [0.34, 2.308, 9.329], [5.07, 9.835, 10.727], [9.401, 7.14, 5.864], [5.075, 1.674, 8.187], [1.281, 9.688, 21.435], [9.949, 9.902, 24.776], [4.626, 9.652, 21.219], [2.853, 9.626, 19.324], [6.448, 8.439, 23.383], [9.895, 5.729, 21.079], [2.948, 0.662, 23.196], [2.949, 3.187, 23.385], [8.199, 0.696, 25.152], [1.28, 8.33, 19.936], [6.389, 7.137, 19.53], [4.701, 7.986, 17.509], [8.198, 7.32, 23.673], [4.697, 5.947, 25.144], [6.094, 4.478, 19.258], [4.692, 3.032, 19.93], [2.949, 9.904, 24.778], [4.7, 8.755, 25.204], [9.947, 0.656, 23.194], [6.287, 0.32, 21.028], [8.186, 10.293, 21.197], [8.055, 2.306, 17.655], [4.698, 2.547, 17.805], [8.24, 7.012, 21.537], [8.042, 3.638, 19.161], [4.699, 0.696, 25.148], [2.949, 8.437, 23.386], [10.188, 7.017, 19.498], [6.449, 5.913, 23.191], [2.982, 5.651, 21.063], [4.698, 2.072, 23.677], [9.948, 3.182, 23.388], [6.449, 4.656, 24.773], [8.196, 3.506, 25.203], [4.697, 7.323, 23.675], [1.219, 3.069, 19.85], [8.198, 8.754, 25.2], [4.655, 8.257, 19.537], [4.659, 1.71, 21.554], [1.2, 3.503, 25.203], [6.885, 1.363, 15.275], [6.45, 9.905, 24.776], [9.95, 8.434, 23.385], [1.196, 5.944, 25.153], [10.086, 0.356, 21.073], [4.661, 7.034, 21.458], [9.952, 5.906, 23.192], [2.97, 0.339, 21.098], [2.943, 5.911, 23.194], [4.699, 3.506, 25.203], [1.226, 4.548, 21.284], [5.02, 8.418, 15.583], [1.198, 7.317, 23.678], [1.46, 7.316, 16.501], [6.422, 5.802, 21.025], [4.62, 10.432, 16.169], [1.199, 8.753, 25.204], [8.198, 5.947, 25.144], [4.7, 4.492, 21.373], [2.948, 4.655, 24.776], [8.197, 2.069, 23.678], [1.207, 7.069, 21.559], [1.139, 2.585, 17.802], [1.199, 2.068, 23.677], [6.448, 3.189, 23.382], [8.253, 10.074, 17.179], [8.115, 4.525, 21.046], [1.23, 1.764, 21.521], [6.451, 0.663, 23.196], [9.949, 4.654, 24.777], [1.196, 0.694, 25.148], [10.086, 4.378, 19.42], [10.227, 9.7, 19.394], [2.83, 0.962, 17.348], [0.939, 9.89, 16.876], [6.578, 1.958, 19.862], [9.932, 1.014, 17.674], [2.879, 7.036, 19.54], [2.659, 5.143, 15.957], [6.179, 9.78, 19.232], [8.396, 10.205, 14.822], [8.055, 3.4, 15.682], [9.756, 1.787, 15.411], [8.252, 8.419, 18.85], [2.953, 1.749, 19.644], [3.258, 7.675, 14.62], [9.997, 4.689, 15.594], [10.41, 5.602, 17.561], [9.628, 7.8, 12.338], [0.956, 3.161, 14.757], [9.58, 7.709, 16.993], [2.804, 1.968, 15.262], [8.222, 4.906, 17.63], [6.361, 0.824, 17.541], [9.783, 1.92, 19.855], [4.546, 4.824, 17.224], [6.899, 8.606, 15.125], [4.809, 1.437, 14.448], [9.375, 6.351, 14.098], [10.37, 8.672, 14.735], [1.611, 8.01, 12.597], [3.027, 4.316, 19.387]]}, "notes_on_the_results": {"known_limit": "Where our DFT code holds a lanthanide's 4f shell in the core, it uses pslibrary's PAW files with an added f projector. That projector was set by agreement with VASP, so a repeat in VASP isn't wholly independent. "}, "run_times": ["melt and quench of 2 cells with the learned potential PET-MAD, 64 runs (174 atoms): 3,325 to 5,804 s each on 4 vCPUs (AMD EPYC, Intel Xeon).", "r²SCAN relaxation in our DFT code, 128 runs (174 atoms): 193 to 1,130 s each on 16 vCPUs (AMD EPYC, Intel Xeon).", "HSE06 single point in our DFT code, 4 runs (174 atoms): 570 to 1,102 s each on 16 vCPUs (AMD EPYC, Intel Xeon)."]}